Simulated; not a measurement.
{"formula": "LiAgTcF6", "space_group": "P-31c", "property": "Bader charges", "method": {"name": "r²SCAN, with Bader's analysis of the density", "program": "our DFT code", "known_error": "In our tests on over 100 crystals, our DFT code's and VASP's mean charges of an element differed by 0.01 e in the median, and by about 0.3 e at most, in perchlorates, where our DFT code's match a calculation with all the electrons."}, "notes": ["A Bader charge is not an oxidation state: in a salt it's usually smaller, and in an alloy it also counts how the atoms share the space.", "Our own script averages the atoms' charges, and gives any maximum of the density on a bond between two like atoms of a non-metal or metalloid to those atoms.", "The remaining notes are on the crystal's structure and ground state.", "r²SCAN can choose the wrong magnetic order, or give one to a crystal that really has none."], "caution": "The crystal's structure or ground state is in some doubt; see the notes after the results.", "values": {"mean_charges_e": {"Li": 0.92, "Ag": 0.86, "Tc": 2.4, "F": -0.7}, "mean_basin_volumes_Å3": {"Li": 3.0, "Ag": 20.1, "Tc": 10.6, "F": 14.9}}, "structure": {"cell": {"a": 5.236, "c": 10.434}, "sites": [["Li", "2c", "1/3", "2/3", 0.25], ["Ag", "2b", 0, 0, 0], ["Tc", "2d", "2/3", "1/3", 0.25], ["F", "12i", 0.0123, 0.3685, 0.6473]], "relaxed_in": "r²SCAN", "starting_structure": "a calculated one from the Alexandria database"}, "ground_state": {"method": "r²SCAN", "program": "our DFT code", "energy_above_hull_meV_per_atom": 12, "magnetic_order": "antiferromagnetic", "kind_of_order_is_decided_in_this_method": false}, "notes_on_the_results": {"notes": ["The remaining notes are on the crystal's structure and ground state.", "The magnetic order is undecided, since the lowest states are too close to rank with confidence.", "The gap depends on the order: in r²SCAN and on the same k-points, another state, with a net moment of 3.0 μB per formula unit, has a gap that is 0.19 eV narrower.", "Without a U, the gap in r²SCAN of a compound with moments on an open d shell can be several times too narrow."]}, "run_times": {"this_property": ["Our DFT code, r²SCAN single point with Bader charges (18 atoms, 196 k-points, spin-polarised): 21 s on 16 vCPUs (Intel Xeon)."]}}